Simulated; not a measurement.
{"formula": "InSbS3", "space_group": "Pnma", "property": "lattice thermal conductivity", "of": {"temperature_K": 600}, "method": {"name": "the phonons' Boltzmann equation with three-phonon, four-phonon and isotope scattering, and wave-like tunnelling between branches, on forces from r²SCAN+rVV10", "program": "The DFT code, phono3py 4.13 and FourPhonon 1.3, with our own scripts for the force constants", "known_error": "In our tests near 300 K, some in PBEsol, crystals that were too anharmonic for this method or had imaginary modes came out at 0.3 to 4 times the measured value."}, "notes": ["The crystal is taken as perfectly ordered, and any mixing of its elements on one kind of site, as in a solid solution, would usually lower the conductivity, and greatly if their masses differ widely.", "Wavevectors q are in the reciprocal axes of the conventional cell.", "The values leave out spin–orbit coupling.", "The remaining notes are on the crystal's structure and ground state.", "The gap in r²SCAN+rVV10 is typically 20 to 30% too narrow, by our tests."], "caution": "Some of these results are doubtful; see the notes after them.", "values": {"conductivity_W_per_m_K": null}, "structure": {"cell": {"a": 9.325, "b": 3.824, "c": 13.277}, "sites": [["In", "4c", 0.1526, 0.25, 0.0438], ["Sb", "4c", 0.0268, 0.25, 0.6505], ["S", "4c", 0.001, 0.25, 0.8833], ["S", "4c", 0.1587, 0.25, 0.484], ["S", "4c", 0.3094, 0.25, 0.2082]], "relaxed_in": "r²SCAN+rVV10", "starting_structure": "a calculated one from the Materials Project"}, "ground_state": {"method": "r²SCAN+rVV10", "program": "dft", "energy_above_hull_meV_per_atom": 0, "magnetic_order": "none"}, "notes_on_the_results": {"notes": ["The conductivity isn't settled, since at 600 K the calculated widths of its phonons are on average 9.4% of their frequencies, and we trust this perturbation theory only up to 8%. The fitted force constants give no imaginary phonon.", "Much of the heat would pass by tunnelling between modes, which this method overestimates in a crystal of weakly bound layers, chains or molecules. The solution itself came to 0.82 W/(m K), as a mean over directions. That and the figures below may be far off, and count as no values. In our tests, crystals that were too anharmonic mostly came out at 0.4 to 0.9 times their measured conductivities, but CuI at 4 times. The force constants were fitted to the forces in 70 randomly displaced supercells, with Born charges found by perturbation theory with r²SCAN.", "By direction, the solution came to 0.62 W/(m K) along a, 1.32 along b and 0.52 along c. The lowest isn't settled, since much of it is tunnelling between modes, which this method overestimates across weakly bound layers or chains. The middle principal value, 0.62, may be too high, since 45% of it is tunnelling between modes, which this method overestimates across weakly bound chains or molecules.", "The heat capacity is 1.72 MJ/(m³ K). In displacements as large as classical thermal motion's, the cubic forces are 24% of the harmonic ones. The strongest bonds set that figure, which says little of a loosely held atom. Over all the modes, most of which carry little heat, the phonons' widths are on average 9.4% of their frequencies. Four-phonon collisions make 16% of the scattering of those that carry the heat.", "Half of the heat is carried by phonons below 40 cm⁻¹, and nine tenths below 120, in a spectrum that reaches 322. Half is carried by free paths of over 4.1 nm, in modes that hold 1.6% of the heat capacity. Half is carried by phonons that are faster than 1.7 km/s, and half by those that live longer than 2.4 ps. These medians follow whichever modes still carry the heat, so more scattering can raise them.", "By frequency, in steps of 25 cm⁻¹ from zero, the shares of the heat are 30, 24, 12, 18, 7, 1, 2, 1 and 1%, with 4% above 225. By branch, counted from the lowest at each wavevector, the first 6 carry 17, 18, 10, 4, 4 and 2%, and the other 54 together 44%.", "These are the 8 modes with the largest shares of the heat on this mesh of 375 wavevectors, each with its number of equivalent wavevectors, its frequency, speed and lifetime, and their joint share: branch 2 at q = (0, 0, 1/5), ×2, 11 cm⁻¹, 2.0 km/s, 84 ps, 4.4%; branch 1 at q = (0, 1/15, 0), ×2, 13 cm⁻¹, 2.2 km/s, 36 ps, 2.7%; branch 3 at q = (1/5, 0, 0), ×2, 23 cm⁻¹, 2.9 km/s, 13 ps, 2.2%; branch 3 at q = (1/5, 0, 1/5), ×4, 28 cm⁻¹, 2.6 km/s, 8.3 ps, 1.7%; branch 2 at q = (0, 1/15, 1/5), ×4, 16 cm⁻¹, 2.3 km/s, 12 ps, 1.6%; branch 2 at q = (1/5, 0, 1/5), ×4, 20 cm⁻¹, 2.3 km/s, 9.8 ps, 1.6%; branch 1 at q = (0, 0, 1/5), ×2, 8 cm⁻¹, 1.6 km/s, 46 ps, 1.5%; branch 1 at q = (1/5, 0, 0), ×2, 12 cm⁻¹, 1.7 km/s, 26 ps, 1.5%. The modes nearest Γ also stand for the longer waves that the mesh misses, so their shares, and those of the lowest frequencies, depend on the mesh. The four-phonon rates are sampled at random, so the lifetime and share of a mode that is scattered mostly that way can be far off.", "It would be 15% higher without four-phonon scattering, the same with one isotope of each element, and 1% lower by relaxation times, which treat every collision as resisting the flow. Tunnelling between modes gives 35% of it, or 0.29 W/(m K), which is left out of the shares of the heat above. Tunnelling isn't calculated again for any figure in grains, with one isotope or without four-phonon scattering. Our own correction for the longest sound waves, which phono3py's mesh samples poorly, gives 8% of the conductivity. In grains of 100 nm, whose walls scatter every phonon, it is 0.75 W/(m K), or 91% as much.", "At 600 K its phonons are strongly damped. Heat then also shifts their frequencies, which is left out, and can change the value by a third or more.", "A separate calculation of its harmonic spectrum, by frozen waves, found no imaginary mode at its own wavevectors.", "The remaining notes are on the crystal's structure and ground state.", "Learned potentials relaxed some other structures of this formula and put them higher, and DFT didn't calculate them, so one may still be lower."]}, "run_times": {"this_property": ["Drawing of randomly displaced supercells: 1 s on 4 vCPUs (AMD EPYC).", "r²SCAN+rVV10 single point, 74 runs: from 12 s (80 atoms, 5 k-points) to 64 s (100 atoms, 12 k-points) on 16 vCPUs, summing to 30 min.", "r²SCAN DFPT permittivity and Born charges with their ground state (20 atoms, 36 k-points, further k-points of its own for the field's response): 55 s on 16 vCPUs (AMD EPYC).", "phono3py and FourPhonon, phonon Boltzmann transport with three-phonon scattering and randomly sampled four-phonon processes, after a fit of force constants to given forces (20 atoms, 375 three-phonon q-points): 3.6 min on 16 vCPUs (AMD EPYC).", "Together these used 9.2 vCPU-hours."]}}